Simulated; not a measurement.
{"formula": "LiSi2B", "space_group": "P4_2/nmc", "property": "phonon spectrum", "method": {"name": "harmonic phonons by finite displacements in r²SCAN", "program": "The DFT code for the forces and phonopy 4.13 for the interpolation, with our own scripts for the force constants and sums", "known_error": "In our tests of r²SCAN on insulators without moments, the highest optical frequency at Γ, without any longitudinal shift, was typically 1.3% from the measured one (91 crystals) and the entropy at 298 K 1.2% (62), with nine in ten within about 6 and 4%, but one soft polar mode was 30% too low."}, "notes": ["The force constants are from frozen waves at 6 distinct wavevectors, on a superlattice that is at least 13 Å across.", "The LO–TO splitting is from Born charges and ε∞ found by perturbation theory with r²SCAN.", "The sums over the modes are given whether or not the crystal survives to each temperature, and leave out anharmonicity and thermal expansion.", "An instability between the calculated wavevectors could be missed, as could a weak one to a uniform strain.", "The Debye temperature is that of a Debye spectrum with the same mean frequency, and can lie far from the usual one, which rests on the sound waves.", "The dispersion's lines are in the reciprocal axes of the conventional cell, and run from Γ up to the wave that doubles the primitive cell. A point with * is interpolated, which is least sure for the lowest branches, and can make a real mode imaginary. At ζ = 0 the longitudinal modes have their shift for that direction. Only the lowest and the highest modes are listed, and … stands for the rest.", "The remaining notes are on the crystal's structure and ground state.", "The gap in r²SCAN is typically 20 to 30% too narrow, by our tests."], "values": {"has_imaginary_modes": false, "highest_frequency_cm-1": 705, "optical_frequencies_at_gamma_cm-1": [176, 176, 208, 208, 210, 210, 212, 222, 222, 226, 226, 227, 234, 235, 235, 236, 243, 251, 252, 253, 253, 261, 264, 268, 268, 270, 270, 285, 285, 290, 292, 296, 298, 298, 308, 311, 315, 315, 318, 319, 326, 331, 331, 331, 355, 357, 364, 364, 370, 373, 379, 382, 382, 392, 392, 392, 396, 420, 425, 426, 430, 437, 439, 440, 440, 448, 448, 458, 472, 612, 616, 616, 618, 619, 625, 625, 645, 670, 670, 670, 670, 676, 677, 678, 680, 680, 680, 680, 680, 685, 687, 692, 699], "frequencies_at_zone_boundary_cm-1": {"Z": [108, 108, 110, 110, 150, 150, 176, 176, 212, 212, 213, 213, 226, 226, 241, 241, 243, 243, 243, 243, 247, 247, 260, 260, 266, 266, 271, 271, 283, 283, 285, 285, 288, 288, 300, 300, 300, 300, 315, 315, 315, 315, 331, 331, 337, 337, 339, 339, 363, 363, 363, 363, 365, 365, 377, 377, 401, 401, 412, 412, 418, 418, 422, 422, 429, 429, 437, 437, 463, 463, 470, 470, 613, 613, 618, 618, 624, 624, 645, 645, 670, 670, 671, 671, 675, 675, 678, 678, 678, 678, 684, 684, 685, 685, 695, 695], "X": [129, 129, 136, 136, 195, 195, 204, 204, 208, 208, 212, 212, 213, 213, 231, 231, 233, 233, 246, 246, 250, 250, 261, 261, 270, 270, 280, 280, 280, 280, 287, 287, 295, 295, 300, 300, 306, 306, 314, 314, 315, 315, 332, 332, 337, 337, 348, 348, 363, 363, 368, 368, 380, 380, 385, 385, 386, 386, 396, 396, 416, 416, 418, 418, 423, 423, 435, 435, 445, 445, 455, 455, 603, 603, 614, 614, 618, 618, 631, 631, 664, 664, 666, 666, 675, 675, 678, 678, 685, 685, 694, 694, 698, 698, 699, 699], "R": [143, 143, 149, 149, 172, 172, 173, 173, 201, 201, 204, 204, 229, 229, 242, 242, 243, 243, 250, 250, 260, 260, 262, 262, 270, 270, 283, 283, 291, 291, 292, 292, 300, 300, 305, 305, 306, 306, 309, 309, 312, 312, 314, 314, 333, 333, 348, 348, 357, 357, 363, 363, 381, 381, 383, 383, 388, 388, 400, 400, 414, 414, 415, 415, 420, 420, 439, 439, 449, 449, 459, 459, 602, 602, 617, 617, 617, 617, 633, 633, 664, 664, 668, 668, 672, 672, 678, 678, 685, 685, 694, 694, 695, 695, 702, 702], "M": [170, 170, 179, 179, 180, 180, 181, 181, 199, 199, 209, 209, 209, 209, 220, 220, 255, 255, 258, 258, 260, 260, 261, 261, 276, 276, 278, 278, 284, 284, 291, 291, 300, 300, 310, 310, 312, 312, 316, 316, 321, 321, 321, 321, 348, 348, 349, 349, 354, 354, 370, 370, 381, 381, 388, 388, 393, 393, 403, 403, 408, 408, 410, 410, 412, 412, 414, 414, 437, 437, 454, 454, 602, 602, 604, 604, 608, 608, 617, 617, 666, 666, 673, 673, 674, 674, 678, 678, 696, 696, 696, 696, 697, 697, 702, 702], "A": [172, 172, 182, 182, 182, 182, 195, 195, 201, 201, 203, 203, 205, 205, 205, 205, 246, 246, 251, 251, 260, 260, 260, 260, 287, 287, 287, 287, 291, 291, 297, 297, 307, 307, 314, 314, 314, 314, 315, 315, 331, 331, 338, 338, 340, 340, 340, 340, 350, 350, 359, 359, 359, 359, 384, 384, 391, 391, 394, 394, 409, 409, 409, 409, 416, 416, 432, 432, 432, 432, 456, 456, 603, 603, 606, 606, 606, 606, 618, 618, 668, 668, 675, 675, 675, 675, 678, 678, 695, 695, 695, 695, 695, 695, 705, 705]}, "dispersion_cm-1": {"(ζ, 0, 0)": {"ζ = 0": [0, 0, 0, 176, 176, 208, 208, 210, 212, 212, 222, 222, 226, 226, 227, 234, 235, 236, 236, 243, "…", 685, 687, 692, 692, 699], "ζ = 1/4*": [67, 73, 119, 179, 186, 188, 195, 207, 209, 210, 212, 215, 217, 229, 229, "…", 690, 690, 695, 696, 700], "ζ = 1/2": [129, 129, 136, 136, 195, 195, 204, 204, 208, 208, 212, 212, 213, 213, 231, 231, 233, 233, 246, 246, 250, 250, 261, 261, 270, 270, 280, 280, 280, 280, "…", 678, 678, 685, 685, 694, 694, 698, 698, 699, 699]}, "(ζ, ζ, 0)": {"ζ = 0": [0, 0, 0, 176, 176, 208, 208, 210, 212, 212, 222, 222, 226, 226, 227, 234, 235, 236, 236, 243, "…", 685, 687, 692, 692, 699], "ζ = 1/4*": [101, 105, 156, 187, 189, 193, 195, 197, 207, 207, 208, 213, 214, 218, 227, "…", 692, 693, 697, 697, 700], "ζ = 1/2": [170, 170, 179, 179, 180, 180, 181, 181, 199, 199, 209, 209, 209, 209, 220, 220, 255, 255, 258, 258, 260, 260, 261, 261, 276, 276, 278, 278, 284, 284, "…", 678, 678, 696, 696, 696, 696, 697, 697, 702, 702]}, "(0, 0, ζ)": {"ζ = 0": [0, 0, 0, 176, 176, 208, 208, 210, 210, 212, 222, 222, 226, 226, 227, 234, 235, 235, 236, 243, 251, 253, 253, "…", 680, 685, 687, 692, 699], "ζ = 1/4*": [57, 57, 92, 153, 153, 173, 173, 211, 212, 212, 219, 223, 228, 233, 233, 233, 240, 246, 246, 247, 247, "…", 683, 683, 685, 686, 693, 698], "ζ = 1/2": [108, 108, 110, 110, 150, 150, 176, 176, 212, 212, 213, 213, 226, 226, 241, 241, 243, 243, 243, 243, 247, 247, 260, 260, 266, 266, 271, 271, 283, 283, "…", 678, 678, 678, 678, 684, 684, 685, 685, 695, 695]}}, "density_of_states": {"bin_width_cm-1": 40, "percent_of_modes": [0, 0, 1, 2, 5, 9, 11, 14, 9, 9, 10, 4, 0, 0, 0, 8, 9, 8]}, "mean_frequency_cm-1": 395, "mean_frequency_by_element_cm-1": {"Li": 314, "Si": 336, "B": 595}, "debye_temperature_of_the_mean_frequency_K": 758, "widest_gap_cm-1": 129, "branch_groups": [{"branches": 72, "range_cm-1": [0, 473], "kinetic_energy_percent": {"Si": 61, "Li": 33}}, {"branches": 8, "range_cm-1": [602, 645], "kinetic_energy_percent": {"B": 81, "Si": 18}}, {"branches": 16, "range_cm-1": [664, 705], "kinetic_energy_percent": {"B": 84, "Si": 15}}], "zero_point_energy_meV_per_atom": 73.5, "vibrational_free_energy_meV_per_atom": {"50 K": 73, "100 K": 73, "200 K": 68, "298 K": 55, "600 K": -16, "1000 K": -167}, "vibrational_entropy_J_per_K_mol_atoms": {"50 K": 0.2, "100 K": 2.1, "200 K": 8.6, "298 K": 15.1, "600 K": 29.8, "1000 K": 41.8}, "isochoric_heat_capacity_J_per_K_mol_atoms": {"50 K": 0.8, "100 K": 5.3, "200 K": 13.8, "298 K": 18.4, "600 K": 22.9, "1000 K": 24.2}, "isochoric_specific_heat_at_298_K_J_per_g_K": 0.993, "mean_on_site_force_constant_N_per_m": {"Li": 43, "Si": 215, "B": 240}, "rms_displacement_along_one_axis_at_298_K_Å": {"Li": 0.122, "Si": 0.066, "B": 0.07}, "rms_displacement_along_one_axis_at_0_K_Å": {"Li": 0.091, "Si": 0.046, "B": 0.056}, "rms_displacement_by_axis_at_298_K_Å": {"Li": {"c": 0.113, "perpendicular to c": 0.126}, "Si": {"c": 0.065, "perpendicular to c": 0.066}, "B": {"c": 0.074, "perpendicular to c": 0.067}}}, "structure": {"origin_choice": 2, "cell": {"a": 6.821, "c": 8.825}, "sites": [["Li", "8g", 0.25, 0.5037, 0.077], ["Si", "8g", 0.25, 0.0692, 0.3639], ["Si", "8g", 0.25, 0.5668, 0.6203], ["B", "8f", 0.5083, 0.4917, 0.25]], "relaxed_in": "r²SCAN", "starting_structure": "a calculated one from the Materials Project"}, "ground_state": {"method": "r²SCAN", "program": "dft", "energy_above_hull_meV_per_atom": 5, "magnetic_order": "none"}, "notes_on_the_results": {"notes": ["The optical frequencies at Γ are without the shift of the longitudinal modes, which takes none above the highest.", "The zone's boundary is listed only where a wave doubles the cell. The softest mode there has 70% of its kinetic energy on Si, 17% on B and 13% on Li, and moves the atoms mostly perpendicular to c. Li moves furthest."]}, "run_times": {"this_property": ["r²SCAN single point (32 atoms, 64 k-points): 10 s on 4 vCPUs (AMD EPYC).", "r²SCAN single point, 65 runs: from 7 s (32 atoms, 64 k-points) to 28 s (64 atoms, 32 k-points) on 16 vCPUs (AMD EPYC), summing to 21 min.", "r²SCAN DFPT permittivity and Born charges with their ground state (32 atoms, 64 k-points, further k-points of its own for the field's response): 44 s on 16 vCPUs (AMD EPYC).", "phonopy, phonon spectrum and thermal properties from given force constants (32 atoms): 5 s on 4 vCPUs (AMD EPYC).", "phonopy, phonon density of states from given force constants (32 atoms): 3 s on 4 vCPUs (AMD EPYC).", "phonopy, phonon dispersion from given force constants (32 atoms): 2 s on 4 vCPUs (AMD EPYC).", "Together these used 5.7 vCPU-hours."]}}